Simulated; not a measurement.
{"formula": "YInO3", "space_group": "P6_3cm", "property": "point defect", "of": {"defect": "Cl on O's site", "site": ["O", "6c", 0.3622, 0, 0.4397]}, "method": {"name": "r²SCAN supercell at one k-point, searched from several starting structures in PBEsol, relaxed in VASP, given its energies by single points in our DFT code, corrected for its size, and set against HSE06's band edges, with VASP's changes of energy in a larger supercell of 210 atoms", "program": "VASP 6.6.1 for the supercells' structures, with our DFT code for their energies, our DFT code for the band edges and the permittivity, and pydefect 0.10.1 for the correction", "known_error": "Twenty donors' levels were 0.15 eV from measured ones on average, but the seven deeper than 0.1 eV were 0.4 off and the worst 1.4; formation energies were 0.5 eV off for Schottky and Frenkel pairs, nearly all in halides, and a like calculation of neutral oxygen vacancies was 0.8 eV off; those tests had no larger supercell. All those tests but the oxygen vacancies' had VASP's energies for the supercells, and not our DFT code's. The cells weren't relaxed again in our DFT code, which would usually change the energies only slightly."}, "notes": ["Only the nearest neighbours are listed, so longer bonds may be left out. An element's sites are numbered in the order in which the structure lists them. HSE06 often makes so wide a gap too narrow, by a few tenths of an eV or, in the widest, by over 2 eV, so levels may lie further from one edge or both than is given, and one just inside the true gap may be missed. The edges' error also passes into the formation energies of charged states, and of those with a shallow or localised carrier.", "The remaining notes are on the crystal's structure and ground state.", "The gap in r²SCAN is typically 20 to 30% too narrow, by our tests."], "caution": "Some of these results are doubtful; see the notes after them.", "values": {"host_band_gap_eV": 3.57, "stable_charges": [1, 0], "further_charges_may_be_stable": true, "transition_levels": [{"charges": "+1/0", "above_valence_band_eV": 3.53, "below_conduction_band_eV": 0.03, "kind": "shallow donor"}], "formation_energy_with_fermi_level_at_valence_band_top_eV": {"+1": -1.28, "0": 2.25}, "formation_energy_with_fermi_level_in_mid_gap_eV": 0.5, "growth_for_these_energies": {"favours_the_defect": "most", "chemical_potentials_from_elements_at_0_K_eV": {"Cl": -2.18, "O": -3.07}, "in_equilibrium_with": ["solid In₂O₃ from the Materials Project", "solid Y₂O₃ from the Materials Project", "solid InO from Alexandria", "solid YOCl from the Materials Project"]}}, "structure": {"cell": {"a": 6.288, "c": 12.27}, "sites": [["Y", "2a", 0, 0, 0], ["Y", "4b", "1/3", "2/3", 0.0356], ["In", "6c", 0.3334, 0, 0.2702], ["O", "2a", 0, 0, 0.3022], ["O", "4b", "1/3", "2/3", 0.2422], ["O", "6c", 0.3059, 0, 0.0991], ["O", "6c", 0.3622, 0, 0.4397]], "relaxed_in": "r²SCAN", "starting_structure": "a measured one from the Crystallography Open Database"}, "ground_state": {"method": "r²SCAN", "program": "our DFT code", "energy_above_hull_meV_per_atom": 4, "magnetic_order": "none"}, "notes_on_the_results": {"notes": ["Charges from +1 to −1 were calculated, in a supercell of 90 atoms whose images lie 10.9 Å apart. There, at one mean-value k-point, away from Γ, VASP relaxed 35 defect structures with PBEsol, and then, with r²SCAN, the best at each charge that the defect held. A relaxation stops, often at its first step in the second functional, once it is predicted to gain under 4 meV more in the first or 8 meV in the second, and that gain is counted. One that runs out of steps may have up to 50 meV left. The size correction (after Kumagai and Oba) uses a static permittivity of 12.5 to 12.7 by axis. Each of three sites of O had its own search through the charges. The numbers here are for the site O4, on which the defect costs least in r²SCAN, to within 0.05 eV, at a charge of +1. Of the four sites that O has, only three were calculated.", "Aligned by the mean electrostatic potential, HSE06's valence-band top lies 0.69 eV below r²SCAN's, and its conduction-band bottom 0.24 eV above r²SCAN's, whose gap is 2.64 eV with the supercell's settings. Unless it is said below, a deep level stays put while those edges move, so its depth changes by that edge's shift.", "The formation energies and levels are from single points in our DFT code with r²SCAN, at the same k-point, on the structures that VASP relaxed: the perfect cell's and the defect's at a charge of +1. The elements' energies are our DFT code's too, as the chemical potentials are. The structures, the spins, the orbitals that decide which states count, the band masses and the changes in the larger supercell are VASP's. So are r²SCAN's own gap and band edges above. Any other structure's energy is VASP's, plus the two codes' difference at the nearest of those charges.", "With r²SCAN, VASP also relaxed the states that are stable or nearly so in a larger supercell, of 210 atoms whose images lie 13.8 Å apart, and corrected them likewise. That changed their energies by −0.08 eV at +1. The results include those changes, while the structures and any other state's energy are the first cell's. Counting from the valence-band top, the first cell alone gave (+1/0) shallow, about 0.034 eV from the conduction-band bottom by a hydrogen-like model.", "The level (+1/0) is shallow: no deeper state of its electron was found by a search that began in PBEsol, and a hydrogen-like model with a calculated band mass of 0.4 free-electron masses binds it by roughly 0.034 eV.", "At a charge of +1, it has 1 In at 2.39 Å, 3 Y at 2.62 to 2.82 Å and 1 O at 2.81 Å, where O had 1 In at 2.09 Å, 3 Y at 2.33 to 2.40 Å and 1 O at 2.86 Å, and lies 0.3 Å off the site.", "These energies put the crystal 4 meV per atom above its competing phases of other formulas, which is within the functional's error, so it is taken as level with them, which narrows the chemical potentials' range or fixes them.", "At a charge of −1 the extra electrons spread widely from each of the search's usual starting structures that settled in PBEsol, whose conduction band lies too low. So four distorted starting structures were relaxed again at a k-point where that band lies 0.72 eV higher. The lowest structure that kept those electrons localised gave no such state back at the usual k-point, with its atoms held. A DX centre isn't ruled out.", "The levels on the other sites are only for information, and are from r²SCAN's energies in the first supercell, counted from HSE06's valence-band top. On O3 it costs 0.43 eV more in mid-gap, and has (+1/0) shallow, about 0.034 eV from the conduction-band bottom by a hydrogen-like model. On O2 it costs 0.81 eV more in mid-gap, and has (+1/0) not settled. So a lower state on another site may have been missed.", "Cl₂ and O₂ are taken as no richer than at 1000 K and 1 bar, and all else is at 0 K. With the Fermi level less than 1.28 eV above the valence-band top its energy is below zero, so it would form until it had pushed the Fermi level back. The supercell's shape and volume were held, and the strain around this Cl reaches its images, so the formation energies may be too high or too low.", "The remaining notes are on the crystal's structure and ground state.", "Learned potentials relaxed some other structures of this formula and put them higher, and DFT didn't calculate them, so one may still be lower."]}, "run_times": {"this_property": ["Our DFT code, r²SCAN single point, 3 runs: from 22 s (30 atoms, 32 k-points) to 29 s (90 atoms, 1 k-point, charged cell) on 4 vCPUs (Intel Xeon), summing to 75 s.", "Our DFT code, HSE06 single point with band energies (30 atoms, 32 k-points, bands at 3 k-points): 97 s on 16 vCPUs (AMD EPYC).", "Our DFT code, r²SCAN single point with band energies (30 atoms, 75 k-points, bands at 4 k-points): 42 s on 4 vCPUs (Intel Xeon Platinum 8488C).", "Our DFT code, r²SCAN DFPT Γ-point phonons, permittivity and Born charges with their ground state (30 atoms, 75 k-points, further k-points of its own for the field's response): 14 min on 4 vCPUs (Intel Xeon Platinum 8375C).", "pydefect, finite-size charge corrections, 40 runs: 2 to 5 s each on 4 vCPUs, summing to 91 s.", "Its runs, timed or not, include those on the perfect crystal, and any on an element, but not those behind its hull of competing phases."]}}